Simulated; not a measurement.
{"material": "amorphous La₀.₆Zn₀.₄O₁.₃ on GaN", "family": "amorphous insulators on GaN and silicon carbide", "design": {"channel": "GaN", "host": "La", "guest": "Zn", "share": 0.4, "nitrogen": 0}, "what": "one periodic stack of amorphous La₀.₆Zn₀.₄O₁.₃ and GaN(0001), with two interfaces", "formula": "Ga120La28Zn19H18N120O70", "method": "Quenched from the melt with the learned potential PET-MAD, and partly relaxed in r²SCAN with the channel's inner planes held. The barriers use this stack's line-up, HSE06 edges for the channel, and dielectric-dependent PBE0 edges for the vibrating glass. The channel is two mirrored halves, whose backs are capped with hydrogen and face each other across a gap.", "check_against_measurements": {"summary": "Barriers for holes were compared with 18 photoemission values from three groups, mostly of simple oxides on GaN. A change of insulator within one group's values was 0.63 eV off, against 1.03 eV for predicting no change, but among the metal oxides alone it was hardly better than predicting no change. Barriers for electrons failed the same check (1.6 eV off, no better than no change), and oxynitrides, the interface's own dipole and the other properties are unchecked.", "properties": {"barrier for holes": {"bar": "missed, with an error in a change of 0.63 eV, where 0.5 was allowed and predicting no change gives 1.03", "least_change_taken_as_resolved": "0.65 eV"}}, "failed": {"barrier for electrons": "an error in a change of 1.63 eV, against a bar of 0.50 and 1.60 for predicting no change"}}, "caveats": ["The hybrid's gaps of these glasses can miss those of real films by about 2 eV either way. Silica's is 9.9 eV against a measured 8.9 (Afanas'ev and Stesmans, 2000), and MgO's barriers on GaN are 2.3 eV for holes and 0.1 for electrons, against a measured 1.2 and 2.8 (Supardan and colleagues, 2019)."], "caution": "Some of these results are doubtful; see the notes after them.", "against_photoemission": "This very pair wasn't compared. In the check's La₂O₃ on GaN, the barrier for holes is 0.97 eV below one group's measured value. This design may miss by another amount.", "quench_ps": 14.1, "barriers_ev": {"electrons": 0.831, "holes": 0.563}, "r2scan_gap_at_one_k_point_ev": 2.278, "largest_force_left_ev_angstrom": 0.118, "structure_from_learned_potential": {"lattice_angstrom": [[9.567, 5.524, 0.0], [-9.567, 5.524, 0.0], [0.0, 0.0, 47.627]], "sites_fractional": [["Ga", 0.0008, 0.5014, 0.5901], ["Ga", 0.1696, 0.8359, 0.5905], ["Ga", 0.001, 0.0011, 0.5889], ["Ga", 0.1664, 0.3332, 0.588], ["Ga", 0.3345, 0.6689, 0.5879], ["Ga", 0.3358, 0.1666, 0.5902], ["Ga", 0.5041, 0.4981, 0.5881], ["Ga", 0.6677, 0.8319, 0.5802], ["Ga", 0.5038, 0.9995, 0.5883], ["Ga", 0.6651, 0.3295, 0.5907], ["Ga", 0.8392, 0.6713, 0.5898], ["Ga", 0.8331, 0.1697, 0.5885], ["N", 0.1676, 0.6683, 0.5759], ["N", 0.3357, 0.9997, 0.576], ["N", 0.168, 0.1667, 0.576], ["N", 0.336, 0.5013, 0.5757], ["N", 0.5008, 0.832, 0.5742], ["N", 0.5008, 0.3316, 0.5754], ["N", 0.6701, 0.6659, 0.5748], ["N", 0.8343, 0.0013, 0.5752], ["N", 0.6677, 0.1673, 0.5751], ["N", 0.8325, 0.4999, 0.577], ["N", 0.0038, 0.8367, 0.5757], ["N", 0.0011, 0.3354, 0.5754], ["Ga", 0.1659, 0.6669, 0.5348], ["Ga", 0.3329, 0.9999, 0.535], ["Ga", 0.1677, 0.1668, 0.5347], ["Ga", 0.3336, 0.5, 0.5345], ["Ga", 0.4981, 0.8333, 0.533], ["Ga", 0.5001, 0.3321, 0.5347], ["Ga", 0.6673, 0.6642, 0.5334], ["Ga", 0.8359, 0.0026, 0.5335], ["Ga", 0.6667, 0.1674, 0.5345], ["Ga", 0.833, 0.4993, 0.5354], ["Ga", 0.0009, 0.8336, 0.5348], ["Ga", 0.0005, 0.3344, 0.5345], ["N", 0.0, 0.5, 0.5211], ["N", 0.1667, 0.8333, 0.5211], ["N", 0.0, 0.0, 0.5211], ["N", 0.1667, 0.3333, 0.5211], ["N", 0.3333, 0.6667, 0.5211], ["N", 0.3333, 0.1667, 0.5211], ["N", 0.5, 0.5, 0.5211], ["N", 0.6667, 0.8333, 0.5211], ["N", 0.5, 0.0, 0.5211], ["N", 0.6667, 0.3333, 0.5211], ["N", 0.8333, 0.6667, 0.5211], ["N", 0.8333, 0.1667, 0.5211], ["Ga", 0.0, 0.5, 0.48], ["Ga", 0.1667, 0.8333, 0.48], ["Ga", 0.0, 0.0, 0.48], ["Ga", 0.1667, 0.3333, 0.48], ["Ga", 0.3333, 0.6667, 0.48], ["Ga", 0.3333, 0.1667, 0.48], ["Ga", 0.5, 0.5, 0.48], ["Ga", 0.6667, 0.8333, 0.48], ["Ga", 0.5, 0.0, 0.48], ["Ga", 0.6667, 0.3333, 0.48], ["Ga", 0.8333, 0.6667, 0.48], ["Ga", 0.8333, 0.1667, 0.48], ["N", 0.1667, 0.6667, 0.4666], ["N", 0.3333, 1.0, 0.4666], ["N", 0.1667, 0.1667, 0.4666], ["N", 0.3333, 0.5, 0.4666], ["N", 0.5, 0.8333, 0.4666], ["N", 0.5, 0.3333, 0.4666], ["N", 0.6667, 0.6667, 0.4666], ["N", 0.8333, 1.0, 0.4666], ["N", 0.6667, 0.1667, 0.4666], ["N", 0.8333, 0.5, 0.4666], ["N", 0.0, 0.8333, 0.4666], ["N", 1.0, 0.3333, 0.4666], ["Ga", 0.1667, 0.6667, 0.4255], ["Ga", 0.3333, 1.0, 0.4255], ["Ga", 0.1667, 0.1667, 0.4255], ["Ga", 0.3333, 0.5, 0.4255], ["Ga", 0.5, 0.8333, 0.4255], ["Ga", 0.5, 0.3333, 0.4255], ["Ga", 0.6667, 0.6667, 0.4255], ["Ga", 0.8333, 1.0, 0.4255], ["Ga", 0.6667, 0.1667, 0.4255], ["Ga", 0.8333, 0.5, 0.4255], ["Ga", 0.0, 0.8333, 0.4255], ["Ga", 1.0, 0.3333, 0.4255], ["N", 0.0, 0.5, 0.4121], ["N", 0.1667, 0.8333, 0.4121], ["N", 0.0, 0.0, 0.4121], ["N", 0.1667, 0.3333, 0.4121], ["N", 0.3333, 0.6667, 0.4121], ["N", 0.3333, 0.1667, 0.4121], ["N", 0.5, 0.5, 0.4121], ["N", 0.6667, 0.8333, 0.4121], ["N", 0.5, 0.0, 0.4121], ["N", 0.6667, 0.3333, 0.4121], ["N", 0.8333, 0.6667, 0.4121], ["N", 0.8333, 0.1667, 0.4121], ["Ga", 0.0, 0.5, 0.371], ["Ga", 0.1667, 0.8333, 0.371], ["Ga", 0.0, 0.0, 0.371], ["Ga", 0.1667, 0.3333, 0.371], ["Ga", 0.3333, 0.6667, 0.371], ["Ga", 0.3333, 0.1667, 0.371], ["Ga", 0.5, 0.5, 0.371], ["Ga", 0.6667, 0.8333, 0.371], ["Ga", 0.5, 0.0, 0.371], ["Ga", 0.6667, 0.3333, 0.371], ["Ga", 0.8333, 0.6667, 0.371], ["Ga", 0.8333, 0.1667, 0.371], ["N", 0.1667, 0.6667, 0.3575], ["N", 0.3333, 1.0, 0.3575], ["N", 0.1667, 0.1667, 0.3575], ["N", 0.3333, 0.5, 0.3575], ["N", 0.5, 0.8333, 0.3575], ["N", 0.5, 0.3333, 0.3575], ["N", 0.6667, 0.6667, 0.3575], ["N", 0.8333, 1.0, 0.3575], ["N", 0.6667, 0.1667, 0.3575], ["N", 0.8333, 0.5, 0.3575], ["N", 0.0, 0.8333, 0.3575], ["N", 1.0, 0.3333, 0.3575], ["H", 0.3333, 1.0, 0.3361], ["H", 0.1667, 0.1667, 0.3361], ["H", 0.3333, 0.5, 0.3361], ["H", 0.5, 0.8333, 0.3361], ["H", 0.6667, 0.6667, 0.3361], ["H", 0.6667, 0.1667, 0.3361], ["H", 0.8333, 0.5, 0.3361], ["H", 0.0, 0.8333, 0.3361], ["H", 1.0, 0.3333, 0.3361], ["Ga", 0.996, 0.4979, 0.9994], ["Ga", 0.1638, 0.8309, 0.9994], ["Ga", 0.0051, 0.003, 0.0011], ["Ga", 0.1681, 0.3351, 0.9994], ["Ga", 0.337, 0.6683, 0.9986], ["Ga", 0.3423, 0.1761, 0.9992], ["Ga", 0.5015, 0.5033, 0.0033], ["Ga", 0.6728, 0.8352, 0.9981], ["Ga", 0.5015, 0.0019, 0.0075], ["Ga", 0.6668, 0.3365, 0.9974], ["Ga", 0.8325, 0.666, 0.9979], ["Ga", 0.8355, 0.1691, 0.001], ["N", 0.1686, 0.6669, 0.0121], ["N", 0.3323, 0.0005, 0.0129], ["N", 0.1725, 0.17, 0.0133], ["N", 0.3321, 0.5031, 0.0141], ["N", 0.5041, 0.8346, 0.0126], ["N", 0.5044, 0.3359, 0.0141], ["N", 0.671, 0.672, 0.0137], ["N", 0.8364, 0.0017, 0.0134], ["N", 0.6678, 0.1705, 0.0135], ["N", 0.8312, 0.5005, 0.013], ["N", 0.9995, 0.8324, 0.0131], ["N", 0.0016, 0.3348, 0.0136], ["Ga", 0.1668, 0.6663, 0.0538], ["Ga", 0.3309, 0.0, 0.055], ["Ga", 0.1677, 0.1676, 0.0543], ["Ga", 0.3324, 0.5, 0.0547], ["Ga", 0.5006, 0.831, 0.0549], ["Ga", 0.501, 0.3332, 0.0547], ["Ga", 0.6686, 0.6681, 0.0544], ["Ga", 0.8336, 0.9998, 0.0544], ["Ga", 0.6689, 0.1698, 0.0552], ["Ga", 0.8328, 0.5004, 0.0539], ["Ga", 0.9991, 0.8324, 0.0542], ["Ga", 0.001, 0.3342, 0.0544], ["N", 0.0, 0.5, 0.068], ["N", 0.1667, 0.8333, 0.068], ["N", 0.0, 0.0, 0.068], ["N", 0.1667, 0.3333, 0.068], ["N", 0.3333, 0.6667, 0.068], ["N", 0.3333, 0.1667, 0.068], ["N", 0.5, 0.5, 0.068], ["N", 0.6667, 0.8333, 0.068], ["N", 0.5, 0.0, 0.068], ["N", 0.6667, 0.3333, 0.068], ["N", 0.8333, 0.6667, 0.068], ["N", 0.8333, 0.1667, 0.068], ["Ga", 0.0, 0.5, 0.1091], ["Ga", 0.1667, 0.8333, 0.1091], ["Ga", 0.0, 0.0, 0.1091], ["Ga", 0.1667, 0.3333, 0.1091], ["Ga", 0.3333, 0.6667, 0.1091], ["Ga", 0.3333, 0.1667, 0.1091], ["Ga", 0.5, 0.5, 0.1091], ["Ga", 0.6667, 0.8333, 0.1091], ["Ga", 0.5, 0.0, 0.1091], ["Ga", 0.6667, 0.3333, 0.1091], ["Ga", 0.8333, 0.6667, 0.1091], ["Ga", 0.8333, 0.1667, 0.1091], ["N", 0.1667, 0.6667, 0.1225], ["N", 0.3333, 1.0, 0.1225], ["N", 0.1667, 0.1667, 0.1225], ["N", 0.3333, 0.5, 0.1225], ["N", 0.5, 0.8333, 0.1225], ["N", 0.5, 0.3333, 0.1225], ["N", 0.6667, 0.6667, 0.1225], ["N", 0.8333, 1.0, 0.1225], ["N", 0.6667, 0.1667, 0.1225], ["N", 0.8333, 0.5, 0.1225], ["N", 0.0, 0.8333, 0.1225], ["N", 1.0, 0.3333, 0.1225], ["Ga", 0.1667, 0.6667, 0.1636], ["Ga", 0.3333, 1.0, 0.1636], ["Ga", 0.1667, 0.1667, 0.1636], ["Ga", 0.3333, 0.5, 0.1636], ["Ga", 0.5, 0.8333, 0.1636], ["Ga", 0.5, 0.3333, 0.1636], ["Ga", 0.6667, 0.6667, 0.1636], ["Ga", 0.8333, 1.0, 0.1636], ["Ga", 0.6667, 0.1667, 0.1636], ["Ga", 0.8333, 0.5, 0.1636], ["Ga", 0.0, 0.8333, 0.1636], ["Ga", 1.0, 0.3333, 0.1636], ["N", 0.0, 0.5, 0.177], ["N", 0.1667, 0.8333, 0.177], ["N", 0.0, 0.0, 0.177], ["N", 0.1667, 0.3333, 0.177], ["N", 0.3333, 0.6667, 0.177], ["N", 0.3333, 0.1667, 0.177], ["N", 0.5, 0.5, 0.177], ["N", 0.6667, 0.8333, 0.177], ["N", 0.5, 0.0, 0.177], ["N", 0.6667, 0.3333, 0.177], ["N", 0.8333, 0.6667, 0.177], ["N", 0.8333, 0.1667, 0.177], ["Ga", 0.0, 0.5, 0.2181], ["Ga", 0.1667, 0.8333, 0.2181], ["Ga", 0.0, 0.0, 0.2181], ["Ga", 0.1667, 0.3333, 0.2181], ["Ga", 0.3333, 0.6667, 0.2181], ["Ga", 0.3333, 0.1667, 0.2181], ["Ga", 0.5, 0.5, 0.2181], ["Ga", 0.6667, 0.8333, 0.2181], ["Ga", 0.5, 0.0, 0.2181], ["Ga", 0.6667, 0.3333, 0.2181], ["Ga", 0.8333, 0.6667, 0.2181], ["Ga", 0.8333, 0.1667, 0.2181], ["N", 0.1667, 0.6667, 0.2316], ["N", 0.3333, 1.0, 0.2316], ["N", 0.1667, 0.1667, 0.2316], ["N", 0.3333, 0.5, 0.2316], ["N", 0.5, 0.8333, 0.2316], ["N", 0.5, 0.3333, 0.2316], ["N", 0.6667, 0.6667, 0.2316], ["N", 0.8333, 1.0, 0.2316], ["N", 0.6667, 0.1667, 0.2316], ["N", 0.8333, 0.5, 0.2316], ["N", 0.0, 0.8333, 0.2316], ["N", 1.0, 0.3333, 0.2316], ["H", 0.3333, 1.0, 0.253], ["H", 0.1667, 0.1667, 0.253], ["H", 0.3333, 0.5, 0.253], ["H", 0.5, 0.8333, 0.253], ["H", 0.6667, 0.6667, 0.253], ["H", 0.6667, 0.1667, 0.253], ["H", 0.8333, 0.5, 0.253], ["H", 0.0, 0.8333, 0.253], ["H", 1.0, 0.3333, 0.253], ["O", 0.517, 0.9832, 0.626], ["Zn", 0.8467, 0.0253, 0.6459], ["O", 0.3535, 0.6779, 0.959], ["O", 0.6318, 0.0643, 0.9042], ["O", 0.0178, 0.8411, 0.7445], ["O", 0.8934, 0.387, 0.8547], ["O", 0.0276, 0.2789, 0.6802], ["O", 0.8387, 0.6916, 0.6279], ["O", 0.644, 0.3116, 0.629], ["O", 0.8653, 0.508, 0.7757], ["O", 0.7933, 0.9536, 0.7416], ["O", 0.911, 0.0241, 0.9089], ["O", 0.433, 0.3698, 0.8346], ["La", 0.1526, 0.6496, 0.9336], ["Zn", 0.1849, 0.8948, 0.8832], ["Zn", 0.854, 0.0253, 0.9475], ["O", 0.648, 0.1442, 0.7361], ["O", 0.3359, 0.158, 0.6288], ["La", 0.9713, 0.9869, 0.7752], ["O", 0.1669, 0.6763, 0.741], ["O", 0.1772, 0.3406, 0.961], ["Zn", 0.1908, 0.0167, 0.9506], ["O", 0.2892, 0.0874, 0.8014], ["O", 0.6895, 0.8523, 0.9593], ["La", 0.1776, 0.4902, 0.7112], ["La", 0.2998, 0.6722, 0.782], ["La", 0.6879, 0.5071, 0.6562], ["Zn", 0.3186, 0.751, 0.8748], ["Zn", 0.5163, 0.1554, 0.7089], ["O", 0.2028, 0.5809, 0.857], ["O", 0.961, 0.3821, 0.73], ["La", 0.3924, 0.5292, 0.8594], ["La", 0.4934, 0.482, 0.7219], ["O", 0.659, 0.3549, 0.9021], ["La", 0.5492, 0.0138, 0.8528], ["O", 0.0596, 0.9443, 0.6822], ["O", 0.385, 0.4688, 0.9084], ["Zn", 0.1678, 0.6669, 0.6444], ["O", 0.0538, 0.8969, 0.848], ["La", 0.1837, 0.1734, 0.6597], ["O", 0.1271, 0.7302, 0.8011], ["La", 0.4954, 0.1545, 0.7777], ["O", 0.8245, 0.1638, 0.9627], ["La", 0.2396, 0.1519, 0.8487], ["O", 0.7806, 0.8095, 0.8024], ["O", 0.7142, 0.6193, 0.7428], ["Zn", 0.9547, 0.3866, 0.7716], ["La", 0.8516, 0.1495, 0.714], ["O", 0.5091, 0.7793, 0.8691], ["La", 0.1834, 0.8484, 0.7075], ["O", 0.6033, 0.6399, 0.6864], ["La", 0.5667, 0.8364, 0.9182], ["Zn", 0.0047, 0.8381, 0.6458], ["O", 0.1224, 0.1917, 0.7504], ["La", 0.8211, 0.8025, 0.7071], ["O", 0.5119, 0.5094, 0.6268], ["O", 0.1591, 0.8246, 0.6292], ["O", 0.1996, 0.0419, 0.9078], ["O", 0.3497, 0.8542, 0.909], ["La", 0.4647, 0.126, 0.9182], ["Zn", 0.9948, 0.3366, 0.6444], ["O", 0.7399, 0.9876, 0.8362], ["O", 0.8451, 0.1725, 0.6265], ["Zn", 0.4886, 0.1311, 0.643], ["La", 0.6422, 0.3606, 0.854], ["O", 0.6257, 0.1993, 0.8199], ["La", 0.4952, 0.8523, 0.664], ["O", 0.1173, 0.4377, 0.7952], ["O", 0.8215, 0.6636, 0.9591], ["O", 0.176, 0.3436, 0.6275], ["O", 0.7792, 0.6027, 0.8389], ["La", 0.6751, 0.5723, 0.7916], ["O", 0.9895, 0.0018, 0.628], ["Zn", 0.3489, 0.5088, 0.6351], ["O", 0.8561, 0.1795, 0.7785], ["La", 0.6244, 0.5064, 0.931], ["O", 0.3596, 0.1712, 0.9605], ["O", 0.2943, 0.3079, 0.6988], ["O", 0.1549, 0.8346, 0.9602], ["O", 0.3302, 0.5253, 0.7482], ["Zn", 0.2059, 0.9091, 0.8165], ["La", 0.811, 0.4766, 0.7259], ["Zn", 0.343, 0.5032, 0.9471], ["O", 0.4971, 0.5083, 0.9656], ["O", 0.7174, 0.7174, 0.8994], ["La", 0.269, 0.3413, 0.7865], ["O", 0.0101, 0.5023, 0.6291], ["La", 0.8238, 0.3118, 0.9296], ["O", 0.4408, 0.0197, 0.6791], ["Zn", 0.0281, 0.6977, 0.7659], ["Zn", 0.0614, 0.4086, 0.8739], ["O", 0.1526, 0.2954, 0.866], ["Zn", 0.6833, 0.0242, 0.7642], ["Zn", 0.2462, 0.1682, 0.728], ["O", 0.5184, 0.9125, 0.7865], ["O", 0.4697, 0.627, 0.8081], ["O", 0.3459, 0.676, 0.6274], ["La", 0.1335, 0.2371, 0.9171], ["O", 0.0816, 0.1556, 0.8122], ["O", 0.0171, 0.0118, 0.9617], ["La", 0.918, 0.2206, 0.8244], ["O", 0.4443, 0.1507, 0.8704], ["O", 0.4878, 0.3611, 0.7679], ["La", 0.0103, 0.6324, 0.8452], ["O", 0.2529, 0.6927, 0.6818], ["Zn", 0.6144, 0.829, 0.8074], ["La", 0.9288, 0.8211, 0.9242], ["O", 0.0347, 0.7101, 0.8953], ["O", 0.7437, 0.9604, 0.6787], ["O", 0.0562, 0.4063, 0.9131], ["O", 0.8933, 0.6385, 0.6913], ["O", 0.2906, 0.877, 0.85], ["O", 0.6061, 0.3551, 0.6999], ["La", 0.8157, 0.8329, 0.8543], ["O", 0.3404, 0.0693, 0.7322], ["O", 0.9781, 0.4939, 0.9613], ["O", 0.6572, 0.3251, 0.9589]]}, "structure_after_r2scan": {"lattice_angstrom": [[9.567, 5.524, 0.0], [-9.567, 5.524, 0.0], [0.0, 0.0, 47.627]], "sites_fractional": [["Ga", 0.0007, 0.5007, 0.5903], ["Ga", 0.1684, 0.8353, 0.5906], ["Ga", 0.9997, 0.0004, 0.5895], ["Ga", 0.166, 0.3324, 0.5884], ["Ga", 0.3343, 0.6686, 0.5883], ["Ga", 0.3352, 0.1661, 0.5904], ["Ga", 0.5029, 0.4974, 0.5883], ["Ga", 0.6672, 0.8313, 0.581], ["Ga", 0.5034, 0.9992, 0.5886], ["Ga", 0.6645, 0.3289, 0.5912], ["Ga", 0.8382, 0.6703, 0.5902], ["Ga", 0.8323, 0.1688, 0.5888], ["N", 0.1674, 0.668, 0.576], ["N", 0.3352, 0.9992, 0.5761], ["N", 0.1673, 0.1659, 0.5761], ["N", 0.335, 0.5008, 0.5756], ["N", 0.5004, 0.8316, 0.5743], ["N", 0.5005, 0.3312, 0.5754], ["N", 0.6696, 0.6654, 0.5749], ["N", 0.8337, 0.0008, 0.5752], ["N", 0.6674, 0.1671, 0.5751], ["N", 0.8325, 0.4993, 0.5771], ["N", 0.0027, 0.8362, 0.5758], ["N", 0.0009, 0.3347, 0.5755], ["Ga", 0.1659, 0.6669, 0.5351], ["Ga", 0.3329, 0.9999, 0.5352], ["Ga", 0.1675, 0.1667, 0.5351], ["Ga", 0.3334, 0.4999, 0.5347], ["Ga", 0.4982, 0.8334, 0.5334], ["Ga", 0.5001, 0.3321, 0.5349], ["Ga", 0.6673, 0.6644, 0.5337], ["Ga", 0.8357, 0.0024, 0.5338], ["Ga", 0.6668, 0.1676, 0.5347], ["Ga", 0.8329, 0.4992, 0.5357], ["Ga", 0.0008, 0.8337, 0.5351], ["Ga", 0.0005, 0.3344, 0.5348], ["N", 0.0, 0.5, 0.5211], ["N", 0.1667, 0.8333, 0.5211], ["N", 0.0, 0.0, 0.5211], ["N", 0.1667, 0.3333, 0.5211], ["N", 0.3333, 0.6667, 0.5211], ["N", 0.3333, 0.1667, 0.5211], ["N", 0.5, 0.5, 0.5211], ["N", 0.6667, 0.8333, 0.5211], ["N", 0.5, 0.0, 0.5211], ["N", 0.6667, 0.3333, 0.5211], ["N", 0.8333, 0.6667, 0.5211], ["N", 0.8333, 0.1667, 0.5211], ["Ga", 0.0, 0.5, 0.48], ["Ga", 0.1667, 0.8333, 0.48], ["Ga", 0.0, 0.0, 0.48], ["Ga", 0.1667, 0.3333, 0.48], ["Ga", 0.3333, 0.6667, 0.48], ["Ga", 0.3333, 0.1667, 0.48], ["Ga", 0.5, 0.5, 0.48], ["Ga", 0.6667, 0.8333, 0.48], ["Ga", 0.5, 0.0, 0.48], ["Ga", 0.6667, 0.3333, 0.48], ["Ga", 0.8333, 0.6667, 0.48], ["Ga", 0.8333, 0.1667, 0.48], ["N", 0.1667, 0.6667, 0.4666], ["N", 0.3333, 1.0, 0.4666], ["N", 0.1667, 0.1667, 0.4666], ["N", 0.3333, 0.5, 0.4666], ["N", 0.5, 0.8333, 0.4666], ["N", 0.5, 0.3333, 0.4666], ["N", 0.6667, 0.6667, 0.4666], ["N", 0.8333, 1.0, 0.4666], ["N", 0.6667, 0.1667, 0.4666], ["N", 0.8333, 0.5, 0.4666], ["N", 0.0, 0.8333, 0.4666], ["N", 1.0, 0.3333, 0.4666], ["Ga", 0.1667, 0.6667, 0.4255], ["Ga", 0.3333, 1.0, 0.4255], ["Ga", 0.1667, 0.1667, 0.4255], ["Ga", 0.3333, 0.5, 0.4255], ["Ga", 0.5, 0.8333, 0.4255], ["Ga", 0.5, 0.3333, 0.4255], ["Ga", 0.6667, 0.6667, 0.4255], ["Ga", 0.8333, 1.0, 0.4255], ["Ga", 0.6667, 0.1667, 0.4255], ["Ga", 0.8333, 0.5, 0.4255], ["Ga", 0.0, 0.8333, 0.4255], ["Ga", 1.0, 0.3333, 0.4255], ["N", 0.0, 0.5, 0.4121], ["N", 0.1667, 0.8333, 0.4121], ["N", 0.0, 0.0, 0.4121], ["N", 0.1667, 0.3333, 0.4121], ["N", 0.3333, 0.6667, 0.4121], ["N", 0.3333, 0.1667, 0.4121], ["N", 0.5, 0.5, 0.4121], ["N", 0.6667, 0.8333, 0.4121], ["N", 0.5, 0.0, 0.4121], ["N", 0.6667, 0.3333, 0.4121], ["N", 0.8333, 0.6667, 0.4121], ["N", 0.8333, 0.1667, 0.4121], ["Ga", 0.0, 0.5, 0.371], ["Ga", 0.1667, 0.8333, 0.371], ["Ga", 0.0, 0.0, 0.371], ["Ga", 0.1667, 0.3333, 0.371], ["Ga", 0.3333, 0.6667, 0.371], ["Ga", 0.3333, 0.1667, 0.371], ["Ga", 0.5, 0.5, 0.371], ["Ga", 0.6667, 0.8333, 0.371], ["Ga", 0.5, 0.0, 0.371], ["Ga", 0.6667, 0.3333, 0.371], ["Ga", 0.8333, 0.6667, 0.371], ["Ga", 0.8333, 0.1667, 0.371], ["N", 0.1667, 0.6667, 0.3575], ["N", 0.3333, 1.0, 0.3575], ["N", 0.1667, 0.1667, 0.3575], ["N", 0.3333, 0.5, 0.3575], ["N", 0.5, 0.8333, 0.3575], ["N", 0.5, 0.3333, 0.3575], ["N", 0.6667, 0.6667, 0.3575], ["N", 0.8333, 1.0, 0.3575], ["N", 0.6667, 0.1667, 0.3575], ["N", 0.8333, 0.5, 0.3575], ["N", 0.0, 0.8333, 0.3575], ["N", 1.0, 0.3333, 0.3575], ["H", 0.3333, 1.0, 0.3361], ["H", 0.1667, 0.1667, 0.3361], ["H", 0.3333, 0.5, 0.3361], ["H", 0.5, 0.8333, 0.3361], ["H", 0.6667, 0.6667, 0.3361], ["H", 0.6667, 0.1667, 0.3361], ["H", 0.8333, 0.5, 0.3361], ["H", 0.0, 0.8333, 0.3361], ["H", 1.0, 0.3333, 0.3361], ["Ga", 0.9937, 0.4964, 0.9995], ["Ga", 0.1618, 0.8295, 0.9995], ["Ga", 0.0028, 0.0015, 0.0011], ["Ga", 0.1663, 0.334, 0.9996], ["Ga", 0.3349, 0.6672, 0.9985], ["Ga", 0.3402, 0.1754, 0.9991], ["Ga", 0.5003, 0.5029, 0.0033], ["Ga", 0.6707, 0.8343, 0.9985], ["Ga", 0.5003, 0.0013, 0.0075], ["Ga", 0.6653, 0.3354, 0.9976], ["Ga", 0.8307, 0.6652, 0.9977], ["Ga", 0.8342, 0.1682, 0.0013], ["N", 0.1668, 0.6656, 0.0123], ["N", 0.3311, 0.0, 0.013], ["N", 0.1706, 0.1689, 0.0135], ["N", 0.3308, 0.5024, 0.0142], ["N", 0.5019, 0.8336, 0.0129], ["N", 0.5027, 0.3353, 0.0142], ["N", 0.6699, 0.6714, 0.0139], ["N", 0.8348, 0.0008, 0.0137], ["N", 0.6667, 0.1697, 0.0139], ["N", 0.8296, 0.5, 0.0132], ["N", 0.9977, 0.8313, 0.0133], ["N", 0.0003, 0.3341, 0.0139], ["Ga", 0.1665, 0.666, 0.0536], ["Ga", 0.3306, 0.0, 0.0548], ["Ga", 0.1674, 0.1675, 0.0542], ["Ga", 0.3321, 0.5, 0.0546], ["Ga", 0.5003, 0.8309, 0.0548], ["Ga", 0.5008, 0.3332, 0.0545], ["Ga", 0.6685, 0.6679, 0.0543], ["Ga", 0.8335, 0.9997, 0.0544], ["Ga", 0.6687, 0.1698, 0.0551], ["Ga", 0.8325, 0.5004, 0.0537], ["Ga", 0.9986, 0.8321, 0.0541], ["Ga", 0.001, 0.3343, 0.0544], ["N", 0.0, 0.5, 0.068], ["N", 0.1667, 0.8333, 0.068], ["N", 0.0, 0.0, 0.068], ["N", 0.1667, 0.3333, 0.068], ["N", 0.3333, 0.6667, 0.068], ["N", 0.3333, 0.1667, 0.068], ["N", 0.5, 0.5, 0.068], ["N", 0.6667, 0.8333, 0.068], ["N", 0.5, 0.0, 0.068], ["N", 0.6667, 0.3333, 0.068], ["N", 0.8333, 0.6667, 0.068], ["N", 0.8333, 0.1667, 0.068], ["Ga", 0.0, 0.5, 0.1091], ["Ga", 0.1667, 0.8333, 0.1091], ["Ga", 0.0, 0.0, 0.1091], ["Ga", 0.1667, 0.3333, 0.1091], ["Ga", 0.3333, 0.6667, 0.1091], ["Ga", 0.3333, 0.1667, 0.1091], ["Ga", 0.5, 0.5, 0.1091], ["Ga", 0.6667, 0.8333, 0.1091], ["Ga", 0.5, 0.0, 0.1091], ["Ga", 0.6667, 0.3333, 0.1091], ["Ga", 0.8333, 0.6667, 0.1091], ["Ga", 0.8333, 0.1667, 0.1091], ["N", 0.1667, 0.6667, 0.1225], ["N", 0.3333, 1.0, 0.1225], ["N", 0.1667, 0.1667, 0.1225], ["N", 0.3333, 0.5, 0.1225], ["N", 0.5, 0.8333, 0.1225], ["N", 0.5, 0.3333, 0.1225], ["N", 0.6667, 0.6667, 0.1225], ["N", 0.8333, 1.0, 0.1225], ["N", 0.6667, 0.1667, 0.1225], ["N", 0.8333, 0.5, 0.1225], ["N", 0.0, 0.8333, 0.1225], ["N", 1.0, 0.3333, 0.1225], ["Ga", 0.1667, 0.6667, 0.1636], ["Ga", 0.3333, 1.0, 0.1636], ["Ga", 0.1667, 0.1667, 0.1636], ["Ga", 0.3333, 0.5, 0.1636], ["Ga", 0.5, 0.8333, 0.1636], ["Ga", 0.5, 0.3333, 0.1636], ["Ga", 0.6667, 0.6667, 0.1636], ["Ga", 0.8333, 1.0, 0.1636], ["Ga", 0.6667, 0.1667, 0.1636], ["Ga", 0.8333, 0.5, 0.1636], ["Ga", 0.0, 0.8333, 0.1636], ["Ga", 1.0, 0.3333, 0.1636], ["N", 0.0, 0.5, 0.177], ["N", 0.1667, 0.8333, 0.177], ["N", 0.0, 0.0, 0.177], ["N", 0.1667, 0.3333, 0.177], ["N", 0.3333, 0.6667, 0.177], ["N", 0.3333, 0.1667, 0.177], ["N", 0.5, 0.5, 0.177], ["N", 0.6667, 0.8333, 0.177], ["N", 0.5, 0.0, 0.177], ["N", 0.6667, 0.3333, 0.177], ["N", 0.8333, 0.6667, 0.177], ["N", 0.8333, 0.1667, 0.177], ["Ga", 0.0, 0.5, 0.2181], ["Ga", 0.1667, 0.8333, 0.2181], ["Ga", 0.0, 0.0, 0.2181], ["Ga", 0.1667, 0.3333, 0.2181], ["Ga", 0.3333, 0.6667, 0.2181], ["Ga", 0.3333, 0.1667, 0.2181], ["Ga", 0.5, 0.5, 0.2181], ["Ga", 0.6667, 0.8333, 0.2181], ["Ga", 0.5, 0.0, 0.2181], ["Ga", 0.6667, 0.3333, 0.2181], ["Ga", 0.8333, 0.6667, 0.2181], ["Ga", 0.8333, 0.1667, 0.2181], ["N", 0.1667, 0.6667, 0.2316], ["N", 0.3333, 1.0, 0.2316], ["N", 0.1667, 0.1667, 0.2316], ["N", 0.3333, 0.5, 0.2316], ["N", 0.5, 0.8333, 0.2316], ["N", 0.5, 0.3333, 0.2316], ["N", 0.6667, 0.6667, 0.2316], ["N", 0.8333, 1.0, 0.2316], ["N", 0.6667, 0.1667, 0.2316], ["N", 0.8333, 0.5, 0.2316], ["N", 0.0, 0.8333, 0.2316], ["N", 1.0, 0.3333, 0.2316], ["H", 0.3333, 1.0, 0.253], ["H", 0.1667, 0.1667, 0.253], ["H", 0.3333, 0.5, 0.253], ["H", 0.5, 0.8333, 0.253], ["H", 0.6667, 0.6667, 0.253], ["H", 0.6667, 0.1667, 0.253], ["H", 0.8333, 0.5, 0.253], ["H", 0.0, 0.8333, 0.253], ["H", 1.0, 0.3333, 0.253], ["O", 0.5189, 0.9847, 0.6261], ["Zn", 0.844, 0.0246, 0.647], ["O", 0.3488, 0.6774, 0.9591], ["O", 0.6247, 0.0551, 0.9056], ["O", 0.0121, 0.8361, 0.7448], ["O", 0.8856, 0.3782, 0.8552], ["O", 0.0234, 0.2734, 0.6803], ["O", 0.8351, 0.6882, 0.6282], ["O", 0.6431, 0.3107, 0.6293], ["O", 0.8562, 0.5023, 0.7757], ["O", 0.7867, 0.946, 0.7426], ["O", 0.91, 0.0246, 0.9095], ["O", 0.4283, 0.3616, 0.8359], ["La", 0.1452, 0.6441, 0.9335], ["Zn", 0.1882, 0.8874, 0.8849], ["Zn", 0.8478, 0.023, 0.9474], ["O", 0.6475, 0.1447, 0.7356], ["O", 0.3342, 0.1571, 0.6288], ["La", 0.9651, 0.9786, 0.7762], ["O", 0.1634, 0.6746, 0.7411], ["O", 0.1756, 0.3401, 0.9614], ["Zn", 0.1863, 0.0134, 0.951], ["O", 0.2794, 0.0783, 0.8018], ["O", 0.6833, 0.8531, 0.96], ["La", 0.1741, 0.4894, 0.7112], ["La", 0.2925, 0.6677, 0.7826], ["La", 0.6802, 0.5043, 0.657], ["Zn", 0.3105, 0.7402, 0.8745], ["Zn", 0.5103, 0.1504, 0.7094], ["O", 0.1939, 0.5715, 0.8566], ["O", 0.9594, 0.3818, 0.7301], ["La", 0.3838, 0.5206, 0.8594], ["La", 0.4842, 0.4731, 0.7226], ["O", 0.6525, 0.3478, 0.9027], ["La", 0.542, 0.0047, 0.8541], ["O", 0.0536, 0.9397, 0.6824], ["O", 0.3863, 0.4722, 0.9089], ["Zn", 0.1683, 0.6681, 0.6447], ["O", 0.0444, 0.8876, 0.8474], ["La", 0.1805, 0.1691, 0.6602], ["O", 0.1176, 0.7216, 0.8014], ["La", 0.4845, 0.1433, 0.7785], ["O", 0.8232, 0.1635, 0.9632], ["La", 0.2316, 0.1418, 0.8492], ["O", 0.7705, 0.8002, 0.8022], ["O", 0.7061, 0.6115, 0.7429], ["Zn", 0.9494, 0.3844, 0.7715], ["La", 0.8558, 0.1477, 0.716], ["O", 0.5015, 0.7703, 0.8702], ["La", 0.1783, 0.8454, 0.7084], ["O", 0.5929, 0.6332, 0.6869], ["La", 0.5591, 0.8247, 0.9187], ["Zn", 1.0, 0.8347, 0.6463], ["O", 0.1097, 0.1838, 0.7502], ["La", 0.8118, 0.795, 0.708], ["O", 0.5098, 0.5089, 0.6267], ["O", 0.1548, 0.8226, 0.6291], ["O", 0.1916, 0.0356, 0.9083], ["O", 0.3376, 0.8484, 0.9083], ["La", 0.4588, 0.12, 0.9186], ["Zn", 0.9949, 0.3347, 0.6447], ["O", 0.7296, 0.9773, 0.8359], ["O", 0.845, 0.1709, 0.6267], ["Zn", 0.4866, 0.1302, 0.6435], ["La", 0.634, 0.3523, 0.8544], ["O", 0.6192, 0.1888, 0.8209], ["La", 0.4934, 0.8547, 0.6648], ["O", 0.1092, 0.432, 0.7955], ["O", 0.818, 0.6622, 0.9591], ["O", 0.1756, 0.3415, 0.6277], ["O", 0.7706, 0.5943, 0.8394], ["La", 0.6681, 0.5641, 0.7917], ["O", 0.9847, 0.9988, 0.6283], ["Zn", 0.3471, 0.5081, 0.6359], ["O", 0.8469, 0.176, 0.7775], ["La", 0.619, 0.5024, 0.9309], ["O", 0.3546, 0.1704, 0.9606], ["O", 0.2845, 0.2991, 0.6994], ["O", 0.1517, 0.8311, 0.9606], ["O", 0.3222, 0.5193, 0.7486], ["Zn", 0.1937, 0.8995, 0.8174], ["La", 0.799, 0.4645, 0.7264], ["Zn", 0.34, 0.5024, 0.9472], ["O", 0.496, 0.511, 0.9659], ["O", 0.7119, 0.7152, 0.9006], ["La", 0.2585, 0.3345, 0.7866], ["O", 0.0141, 0.5014, 0.629], ["La", 0.8192, 0.3066, 0.9295], ["O", 0.4331, 0.0175, 0.6791], ["Zn", 0.0211, 0.6907, 0.7659], ["Zn", 0.0542, 0.3979, 0.8739], ["O", 0.1527, 0.2903, 0.8676], ["Zn", 0.674, 0.0161, 0.7635], ["Zn", 0.2338, 0.1568, 0.7284], ["O", 0.5093, 0.9051, 0.7855], ["O", 0.459, 0.6203, 0.8087], ["O", 0.3466, 0.676, 0.6276], ["La", 0.1308, 0.2332, 0.9177], ["O", 0.0706, 0.149, 0.813], ["O", 0.0119, 0.008, 0.962], ["La", 0.9028, 0.2132, 0.8235], ["O", 0.4359, 0.1428, 0.8715], ["O", 0.4801, 0.3533, 0.7685], ["La", 0.0034, 0.6252, 0.8456], ["O", 0.2513, 0.6928, 0.6819], ["Zn", 0.6051, 0.8227, 0.8073], ["La", 0.9268, 0.821, 0.9239], ["O", 0.0271, 0.7043, 0.8957], ["O", 0.7396, 0.9579, 0.6795], ["O", 0.0513, 0.403, 0.9133], ["O", 0.8801, 0.629, 0.6915], ["O", 0.2851, 0.8693, 0.8502], ["O", 0.5957, 0.3494, 0.6994], ["La", 0.807, 0.8226, 0.854], ["O", 0.3346, 0.0634, 0.7328], ["O", 0.9734, 0.49, 0.9617], ["O", 0.6534, 0.3209, 0.9594]]}, "definitions": "The barrier for holes is the channel's valence edge less the insulator's, and that for electrons is the insulator's conduction edge less the channel's. By our own rule, the glass's valence edge passes over one filled level for every 20 anions, which in oxides usually puts it 0.2 to 0.7 eV under the highest, and with nitrogen can put it further. Its conduction edge passes over up to as many empty levels that are spread over fewer than ten atoms.", "notes_on_the_results": {"known_limit": "Against 12 measured cases on GaN and SiC, ten of this method's conduction edges were within about 0.8 eV, as often high as low. MgO's was about 3 eV too low, and that of an oxide of Al and Ti 1.5 eV too high. So a change in the barrier for electrons between insulators was no better than predicting none. "}, "run_times": ["r²SCAN and HSE06 on the channel's crystal (4 atoms): 11 s on 16 vCPUs (Intel Xeon).", "melt, quench and vibrations of the glass with PET-MAD, 6 runs (108 atoms): 960 to 1,277 s each on 4 vCPUs (Intel Xeon).", "r²SCAN relaxation of the glass in the DFT code, 6 runs (108 atoms): 142 to 634 s each on 16 vCPUs (AMD EPYC).", "levels of the glass in the DFT code, once with HSE06 and twice with dielectric-dependent PBE0, 6 runs (108 atoms): 348 to 656 s each on 16 vCPUs (AMD EPYC, Intel Xeon).", "melt and quench of the insulator on the channel with PET-MAD, 10 runs (285 atoms): 551 to 1,093 s each on 16 vCPUs (Intel Xeon).", "r²SCAN relaxation of the stack in the DFT code, 10 runs (375 atoms): 330 to 702 s each on 16 vCPUs (AMD EPYC, Intel Xeon)."]}